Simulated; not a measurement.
{"material": "amorphous Al₆₇Li₂₀Ti₁₃ oxide", "nominal_atomic_percent": {"Al": 28.33, "Li": 8.46, "O": 57.72, "Ti": 5.5}, "how_its_cells_were_made": "The learned potential PET-MAD-S 1.6 cooled 6 melts of about 100 atoms (starting temperature 3300 to 3700 K) at 91 to 100 K/ps, with its pressure corrected to DFT's, to 45% of their starting temperature, and then to 300 K in a few ps. VASP, in r²SCAN+rVV10 without spin, then relaxed each glass's atoms and volume at 0 K. Springs kept the hot anions from pairing. So fast a quench leaves more disorder than a real glass has, and the composition may really crystallise or unmix.", "cell": "Number 5 of 6. One cell's values scatter about the glass's.", "atoms_in_the_cell": {"Al": 28, "Li": 8, "O": 58, "Ti": 6}, "structure": {"method": "A learned potential's quench, last relaxed in r²SCAN+rVV10 by our DFT code.", "cubic_cell_side_angstrom": 10.192, "positions_angstrom": {"Al": [[1.49, 0.77, 8.68], [3.99, 2.67, 3.5], [8.32, 6.12, 7.73], [6.46, 3.24, 9.23], [6.76, 9.01, 7.63], [4.09, 5.68, 2.74], [2.14, 2.23, 6.01], [2.31, 0.69, 3.44], [6.23, 3.7, 2.04], [5.0, 10.04, 4.9], [0.98, 6.52, 8.22], [10.14, 2.04, 4.41], [9.78, 6.44, 0.47], [7.06, 6.56, 3.05], [2.74, 6.65, 0.21], [3.61, 4.46, 9.29], [9.42, 9.11, 7.05], [9.38, 4.41, 2.62], [0.24, 4.92, 5.53], [6.15, 6.31, 0.23], [5.62, 4.93, 7.21], [3.35, 1.83, 0.98], [1.49, 6.49, 3.15], [8.04, 0.47, 5.15], [3.75, 9.47, 7.44], [7.82, 8.65, 1.0], [1.69, 7.58, 5.9], [8.05, 3.36, 6.52]], "Li": [[5.98, 1.0, 2.66], [1.58, 3.77, 1.37], [4.51, 8.63, 1.97], [7.54, 7.91, 5.29], [6.39, 4.63, 4.57], [9.47, 3.78, 9.65], [4.86, 2.34, 6.46], [3.12, 4.94, 5.56]], "O": [[2.29, 5.58, 8.95], [4.26, 0.3, 0.76], [4.03, 0.83, 3.73], [4.45, 5.85, 6.42], [6.52, 4.36, 0.41], [7.7, 9.46, 9.31], [4.97, 4.26, 3.37], [6.41, 1.5, 9.41], [3.26, 8.2, 6.27], [6.01, 8.22, 0.56], [5.6, 6.34, 2.06], [9.5, 9.41, 1.27], [0.25, 5.29, 3.8], [5.87, 8.64, 6.09], [5.22, 9.25, 8.46], [9.64, 5.78, 8.79], [2.44, 9.53, 8.52], [8.04, 6.88, 0.54], [9.21, 0.52, 3.55], [6.43, 6.5, 4.69], [1.38, 1.01, 4.89], [8.83, 5.0, 6.34], [1.42, 5.86, 6.42], [0.58, 7.99, 7.21], [10.0, 0.29, 8.15], [0.97, 7.42, 9.89], [4.94, 3.73, 8.34], [8.69, 2.12, 5.47], [4.41, 5.95, 10.0], [7.12, 0.08, 1.47], [1.4, 9.65, 2.63], [7.75, 0.2, 7.0], [2.93, 8.2, 1.03], [4.89, 2.48, 1.84], [1.99, 2.09, 7.71], [6.5, 0.57, 4.45], [3.47, 3.06, 5.2], [8.02, 3.02, 8.25], [1.67, 0.75, 0.3], [8.11, 7.81, 7.32], [4.63, 8.53, 3.89], [0.95, 7.8, 4.34], [2.45, 2.25, 2.54], [9.11, 1.8, 0.11], [2.93, 3.24, 0.07], [6.72, 5.73, 8.33], [6.4, 3.74, 6.16], [2.55, 5.66, 1.78], [0.29, 7.28, 2.05], [8.04, 8.03, 2.95], [3.13, 6.29, 4.11], [9.99, 4.78, 1.03], [0.76, 3.29, 5.5], [9.09, 9.15, 5.27], [7.69, 4.89, 2.93], [9.91, 2.76, 2.82], [7.4, 2.43, 2.37], [4.19, 0.57, 6.35]], "Ti": [[4.79, 7.33, 5.27], [8.32, 0.99, 8.87], [8.62, 1.27, 1.86], [5.73, 10.01, 10.14], [1.37, 9.15, 0.81], [9.82, 8.78, 3.28]]}}, "density": {"method": "The volume that VASP's r²SCAN+rVV10 gave after the learned potential's quench.", "known_error": "It was 4% from the measured density (root mean square) in 45 oxide glasses and dense films.", "g_per_cm3": 3.18}, "thermal_conductivity": {"method": "Calculated by the harmonic theory of Allen and Feldman, in r²SCAN+rVV10 without spin, by our plane-wave PAW DFT code. That relaxed the cell's atoms again at its volume, to 0.003 eV/Å, and found its force constants by perturbation theory, at 500 eV and Γ. They were interpolated to 4×4×4 wavevectors, with the long-ranged forces of the Born charges. A mode's diffusivity sums its couplings to the others by the heat flux, and we gave that sum's delta function a Gaussian's standard deviation of 1.4 meV, which is four spacings of the lower half of the modes. The modes have Bose–Einstein statistics, and the structure is frozen at every temperature. Anharmonicity, the long free paths of sound waves, any electrons' heat and a film's interfaces are left out.", "known_error": "It usually reads low, and it failed its check on films. For about 55 bulk oxide glasses at room temperature, it gave a median 0.8 of the measured value, and 0.65 to 1.1 for eight in ten. About a quarter of those were measured as diffusivities, which we multiplied by our own heat capacities. For 19 oxide and nitride films the median was 0.8 too, but that range was 0.5 to 1.6, and it predicted the changes between one laboratory's films no better than assuming none. In–Zn and In–Ga–Zn oxides read 0.45 to 0.75, and no oxide of Hf or Zr could be checked. Other temperatures are nearly unchecked, and the cold values can be much lower still, as Si₃N₄'s was at 100 K.", "at_300_k_w_per_m_k": 1.41, "along_x_y_and_z_at_300_k_w_per_m_k": [1.47, 1.37, 1.39], "by_temperature_w_per_m_k": {"100 K": 0.547, "150 K": 0.862, "200 K": 1.1, "250 K": 1.28, "300 K": 1.41, "400 K": 1.58, "500 K": 1.67, "600 K": 1.73}}, "dielectric_response": {"method": "Perturbation theory in r²SCAN+rVV10 by our DFT code, on a shifted 2×2×2 mesh, with the ions' part from the harmonic modes at Γ. One soft mode can dominate that part in a cell.", "known_error": "These weren't themselves checked against measurements. In 356 oxide cells both constants were a median 2% above those of a method in VASP, whose static constant erred by about 25% against measured oxides. That one was 1.6 to 1.8 times too high for five of nine films with much La or Zr, and only 0.4 to 0.6 of the four highest measured constants, those of Nb₂O₅, SrTa₂O₆, LaLuO₃ and a bismuth borate.", "electronic_dielectric_constant": 3.23, "static_dielectric_constant": 11.4, "mean_born_charges_e": {"Al": 2.81, "Li": 1.08, "O": -1.95, "Ti": 4.28}}, "run_times": ["r²SCAN+rVV10 relaxation, perturbation theory with a field and Allen–Feldman sums in our DFT code (100 atoms): 423 s on 16 vCPUs (AMD EPYC)."]}